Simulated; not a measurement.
{"formula": "YFe2Co2B", "space_group": "Cmm2", "property": "magnetic ground state among collinear orders", "method": {"name": "r²SCAN", "program": "dft", "known_error": "On metals of V to Ni other than oxides and halides in our tests, it told rightly whether a magnet has a net moment or is an antiferromagnet in 82 of 96, made strong magnets' net moments 14% too large on average, and gave moments to 13 of 22 that have no magnetic order. Its competing phases and elements may have used any of our builds. Put on one zero, their energies agreed within 0.13 meV per atom in nine of ten, but about one magnetic run in fifty ended in another state."}, "notes": ["The moments are spins alone, and a site's is that within a sphere whose radius is about 0.4 of its atom's shortest bond.", "A label such as Y1 counts that element's sites, in the structure's order.", "r²SCAN puts the magnetic metals Cr, Fe and Co too low in energy beside many of their compounds, so one that has been made can seem unstable, most of all where that element is among its competing phases.", "Plain r²SCAN's moments in the antiferromagnetic metals that we tested were about right where the measured ones are large, but 1 to 2 μB too high where those are about 2 μB or less. Plain r²SCAN also gives moments, small or large, to many metals that have no magnetic order."], "caution": "Some of these results are doubtful; see the notes after them.", "structure": {"cell": {"a": 5.114, "b": 8.755, "c": 6.883}, "sites": [["Y", "2a", 0, 0, 0], ["Y", "2a", 0, 0, 0.4961], ["Fe", "4c", 0.25, 0.25, 0.7154], ["Fe", "4e", 0, 0.3343, 0.0079], ["Co", "2b", 0, 0.5, 0.2893], ["Co", "2b", 0, 0.5, 0.716], ["Co", "4c", 0.25, 0.25, 0.2901], ["B", "4e", 0, 0.3334, 0.4988]], "relaxed_in": "r²SCAN", "starting_structure": "a calculated one, made by putting other elements into a structure from the Materials Project or the Crystallography Open Database and relaxing it with the learned potential PET-OMat"}, "values": {"magnetic_order": "antiferromagnetic", "kind_of_order_is_decided_in_this_method": true, "net_moment_μB_per_formula_unit": 0.0, "site_moments_μB": {"Y1": [0.29, -0.29], "Fe1": [2.33, -2.33], "Fe2": [2.89, -2.89], "Co1": [1.51, -1.51], "Co2": [1.62, -1.62], "Co3": [1.43, -1.43], "B": [0.05, -0.05]}, "list_of_orders": [{"order": "the ground state's order (spins opposed in none of the Co3–Fe2 pairs at 2.41 Å, none of the Co1–Fe2 pairs at 2.43 Å, none of the Co2–Fe2 pairs at 2.48 Å and all of the Co3–Fe1 pairs at 2.89 Å)", "energy_meV_per_magnetic_atom": -12.3}, {"order": "parallel spins (0.9 to 1.4 μB on Co)", "energy_meV_per_magnetic_atom": 0}, {"order": "spins opposed in none of the Co3–Fe2 pairs at 2.41 Å, half of the Co1–Fe2 pairs at 2.43 Å, half of the Co2–Fe2 pairs at 2.48 Å and all of the Co3–Fe1 pairs at 2.89 Å (0.6 to 1.3 μB on Co)", "energy_meV_per_magnetic_atom": 101}]}, "measured": ["Measured on YCo2Fe2B (P6/mmm): saturation moment per atom 0.917 μB."], "ground_state": {"method": "r²SCAN", "program": "dft", "energy_above_hull_meV_per_atom": 90}, "notes_on_the_results": {"notes": ["By their coarse meshes of k-points, the list's energies can be several meV off.", "Spins are parallel out to 2.90 Å, and opposed in all of the Co3–Fe1 pairs at 2.93 Å and in all of the Co1–Co2 pairs at 2.94 Å. The spins form (001) layers 1.9 to 2.9 Å apart, three up and three down.", "This is the lowest state found from 51 collinear starts. The list's distances and energies, per Fe or Co atom, are from rougher runs with fewer k-points, on the structure relaxed from parallel spins. With the two compared states relaxed and with the full k-points, this state lies 16.6 meV per Fe or Co atom below parallel spins. The list leaves out further states, from +103 up."]}}